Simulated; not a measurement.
{"formula": "MnRhZn4", "space_group": "Immm", "property": "relaxed structure and formation energy", "method": {"name": "r²SCAN", "program": "dft", "known_error": "On magnetic metals in our tests, it missed measured formation enthalpies by 0.08 eV per atom and volumes by 2% on average. Its competing phases and elements may have used any of our builds. Put on one zero, their energies agreed within 0.13 meV per atom in nine of ten, but about one magnetic run in fifty ended in another state."}, "notes": ["A learned potential took the relaxation's first steps, and DFT finished it. No distortion of lower symmetry was looked for, except any that an order of spins or orbitals brings, so the crystal may be unstable against one.", "The hull is built from a list of measured and predicted phases of these elements, in the same method. Most of those were relaxed by a learned potential and then loosely by DFT, which in a few left the potential's cell as it was.", "In our tests the cohesive energies of 22 transition metals missed by 0.4 eV per atom on average, and a compound carries its elements' errors in proportion.", "The states at the Fermi level are averaged over about 0.1 eV.", "The formation energy is relative to antiferromagnetic δ-Mn (lower in r²SCAN than its usual form), fcc Rh and hcp Zn.", "Our list of phases has no other structure of this formula, so none was compared.", "r²SCAN can give a metal moments that are too large, or that the real one lacks, and can choose the wrong order."], "structure": {"cell": {"a": 4.223, "b": 5.35, "c": 7.297}, "sites": [["Mn", "2a", 0, 0, 0], ["Rh", "2d", 0.5, 0, 0.5], ["Zn", "8l", 0, 0.2493, 0.3346]], "relaxed_in": "r²SCAN", "before_relaxation": {"source": "a calculated one from the Alexandria database", "space_group": "Immm", "cell": {"a": 4.284, "b": 5.396, "c": 7.339}, "sites": [["Mn", "2a", 0, 0, 0], ["Rh", "2d", 0.5, 0, 0.5], ["Zn", "8l", 0, 0.2502, 0.3339]]}}, "values": {"formation_energy_eV_per_atom": -0.284, "energy_above_hull_meV_per_atom": 11, "cohesive_energy_eV_per_atom": 2.71, "band_gap_eV": 0.0, "states_at_fermi_level_per_eV_per_atom": 0.22, "unenhanced_sommerfeld_coefficient_mJ_per_K2_per_mol_of_atoms": 0.51, "density_g_per_cm3": 8.45, "volume_Å3_per_atom": 13.74, "magnetic_order": "antiferromagnetic", "kind_of_order_is_decided_in_this_method": true, "net_moment_μB_per_formula_unit": 0.0, "dimensions_of_bonding": 3, "is_polar": false, "nearest_neighbours_Å": {"Zn–Zn": 2.41, "Mn–Rh": 2.67}, "neighbours": {"Mn": "2 Rh at 2.67 Å and 12 Zn at 2.78 Å", "Rh": "2 Mn at 2.67 Å and 12 Zn (8 at 2.77 and 4 at 2.79 Å)", "Zn": "5 Zn at 2.41 to 2.68 Å, 3 Rh (2 at 2.77 and 1 at 2.79 Å) and 3 Mn at 2.78 Å"}, "lowest_mixture_of_other_formulas": [{"formula": "RhZn3", "space_group": "I4/mmm", "share_of_atoms": 0.667, "formation_energy_eV_per_atom": -0.386, "structure_is_from": "Alexandria"}, {"formula": "MnZn", "space_group": "Pm-3m", "share_of_atoms": 0.333, "formation_energy_eV_per_atom": -0.111, "structure_is_from": "the Materials Project"}], "energy_above_that_mixture_meV_per_atom": 11}, "notes_on_the_results": {"notes": ["Its electrons could fill whole bands, but these overlap the next by at least 1.69 eV."]}, "run_times": {"relaxation_and_ground_state": ["The learned potential PET-OMat, first guess at the structure, which DFT may not use (6 atoms): 11 s on 4 vCPUs (AMD EPYC).", "r²SCAN single point, 6 runs (spin-polarised): from 9 s (6 atoms, 128 k-points) to 41 s (6 atoms, 1,152 k-points) on 4 vCPUs (Intel Xeon), summing to 2.3 min.", "r²SCAN single point, 7 runs (spin-polarised): from 6 s (12 atoms, 250 k-points, light settings) to 16 s (24 atoms, 144 k-points, light settings) on 16 vCPUs (AMD EPYC), summing to 71 s.", "r²SCAN relaxation, 2 runs (spin-polarised): 9 s (6 atoms, 576 k-points, 5 steps) and 33 s (12 atoms, 240 k-points, 6 steps) on 16 vCPUs (Intel Xeon).", "r²SCAN single point with band energies (12 atoms, 576 k-points, bands at 368 k-points, spin-polarised): 30 s on 16 vCPUs (AMD EPYC).", "Together these used 48 vCPU-minutes."]}}